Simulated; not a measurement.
{"formula": "Be3Mn4Si3O12S", "space_group": "P-43n", "property": "the elastic constants, and the bulk, shear and Young's moduli", "method": {"name": "small strains, starting from the crystal as relaxed in LAK", "program": "VASP 6.6.1", "run_in": "LAK", "as_run": ["VASP strained the relaxed crystal, in LAK."], "in_general": "The cell is strained slightly along each independent direction, its atoms are relaxed, and the elastic constants are read from the stresses, in the ground state's own method and magnetic order. The moduli are Hill's means for a dense polycrystal at 0 K. They say how a perfect crystal gives at first, and nothing of when it yields or breaks. Our DFT code, VASP or ABINIT gives the forces and stresses, and our own scripts fit the constants to them. Outside our DFT code they also relax the atoms, and they correct VASP's stress for its cutoff."}, "notes": ["VASP strained the relaxed crystal, in LAK."], "values": {"bulk_modulus_in_GPa": 124, "shear_modulus_in_GPa": 51, "Young's_modulus_in_GPa": 133}, "structure": {"cell": {"a": 8.302}, "sites": [["Be", "6c", 0.25, 0.5, 0], ["Mn", "8e", 0.1698, 0.1698, 0.1698], ["Si", "6d", 0.25, 0, 0.5], ["O", "24i", 0.0835, 0.3596, 0.6413], ["S", "2a", 0, 0, 0]], "relaxed_in": "LAK", "starting_structure": "a calculated one from the Materials Project"}, "notes_on_the_results": {"notes": ["Elastic constants in GPa (atoms relaxed under strains of about 1%, averaged over magnetic domains): C₁₁ = 179, C₁₂ = 96.4, C₄₄ = 57.7.", "A polycrystal, by Hill's mean: bulk modulus 124 GPa, shear modulus 50.5 GPa, Young's modulus 133 GPa, Poisson's ratio 0.32."]}, "run_times": {"this_calculation": ["The learned potential PET-OMat, finite-difference Hessian to precondition DFT's relaxation, 5 runs (46 atoms): 11 to 18 s each on 4 vCPUs (Intel Xeon), summing to 71 s.", "VASP, LAK relaxation in a fixed cell for the elastic constants, 5 runs (46 atoms, 36 k-points, spin-polarised): from 28 min (5 steps) to 68 min (8 steps) on 32 vCPUs, summing to 4.2 h.", "Together these used 133 vCPU-hours."]}}